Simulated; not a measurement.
{"material": "amorphous Ag₂₁Te₇₉", "family": "selector and phase-change alloys", "design": {"base": "Te", "second": "Ag", "second_percent": 21, "third": null, "third_percent": 0, "fourth": null, "fourth_percent": 0}, "nominal_atomic_percent": {"Ag": 21.0, "Te": 79.0}, "method": "One cell of this glass, which learned potentials quenched from the melt and DFT then relaxed. One cell's values scatter about the glass's. The melts were cooled under a load, which was chosen to bring six trial glasses near their measured densities. So fast a quench leaves more disorder than a real glass has, and the composition may really crystallise or unmix. VASP then calculated the cells in r²SCAN+rVV10 at one k-point, without spin. A learned potential proposes how the ions follow a strain or a field, and directions in which it slides are pinned. That can leave one cell's modulus a fifth too high. The moduli are Voigt's averages, an upper bound. Neighbours are counted within 0.4 Å of the sum of their covalent radii but not across four-membered rings, and their means are over the atoms. The mean bond length averages each kind of bond's median. The formation energy is from the elements' crystals and molecules, with no correction. The electrons' responses are plain r²SCAN's. The spectrum is of independent electrons on a finer mesh, with the empty bands raised by HSE06's shift. Tauc's line is fitted where α is 100,000 to 400,000 per cm. The index is at 1550 nm, from that spectrum alone. The index leaves out the defects' absorption, below the Tauc gap or under 0.25 eV in r²SCAN. A nearly gapless cell's index can be a fifth from the others'.", "check_against_measurements": {"summary": "Against measurements on chalcogenide films and glasses, this method's mean error, and its root-mean-square error in a change, were: density 3% low and 4% (32 cases, and 1 with no value); Young's modulus 14% low and 20% (32 cases); index 7% high and 11% (18 cases); dielectric constant κ 4% high and 24% (8 cases, and 2 with no value); Tauc gap 22% low and 29% (27 cases). Over amorphous materials of all sorts, they were 1% high and 2% for 50 bond lengths, and 1% high and 13% for 53 coordination numbers. Between like materials the Tauc gap did no better than predicting no change. There were too few cases to judge dielectric constant κ. No formation energy or thermal conductivity was compared.", "properties": {"density": {"bar": "met", "least_change_taken_as_resolved": "10%"}, "Young's modulus": {"bar": "missed, with an error in a change of 20%, against a bar of 13% and 44% for predicting no change", "least_change_taken_as_resolved": "22%"}, "refractive index": {"bar": "missed, with an error in a change of 11%, against a bar of 3.5% and 22% for predicting no change", "least_change_taken_as_resolved": "13%"}, "mean bond length": {"bar": "missed, with an error in a change of 2.7% among films, against a bar of 2% and 22% for predicting no change", "least_change_taken_as_resolved": "4%"}, "mean coordination number": {"bar": "missed, with an error in a change of 13% (15% among films), against a bar of 10% and 69% for predicting no change", "least_change_taken_as_resolved": "17%"}}, "failed": {"Tauc gap, between like materials": "an error in a change of 29%, against a bar of 9% and 24% for predicting no change"}}, "atoms_in_the_cell": {"Ag": 20, "Te": 77}, "density_g_per_cm3": 6.646, "mean_coordination": 3.567, "mean_bond_length_angstrom": 2.867, "formation_energy_ev_per_atom": 0.066, "refractive_index": 5.771, "hse06_gap_between_levels_at_gamma_ev": 0.345, "failures": ["It gave no response to a field. Its gap in r²SCAN is under 0.25 eV, which is too narrow for a finite field.", "It gave no elastic constants. The learned potential, which proposes the ions' moves, kept sliding into other minima."], "structure_from_the_learned_potential": {"cubic_cell_side_angstrom": 14.338, "positions_angstrom": {"Ag": [[10.599, 13.701, 11.802], [5.272, 7.23, 9.959], [4.768, 3.466, 11.984], [1.122, 0.644, 13.013], [10.23, 5.64, 5.267], [7.3, 9.249, 14.33], [0.564, 5.134, 7.564], [6.58, 12.6, 5.406], [0.428, 11.252, 12.527], [5.422, 13.212, 9.331], [7.037, 8.305, 5.191], [11.855, 2.994, 1.252], [0.507, 13.032, 9.739], [6.498, 2.491, 1.035], [13.758, 6.71, 12.893], [11.323, 8.335, 5.352], [3.205, 8.941, 0.187], [6.675, 1.162, 5.505], [6.547, 6.259, 3.059], [9.592, 11.091, 2.179]], "Te": [[0.155, 14.225, 1.309], [3.273, 12.591, 7.518], [1.604, 0.088, 4.094], [2.988, 3.224, 9.85], [11.43, 10.054, 0.24], [12.83, 9.147, 11.744], [6.706, 4.908, 10.239], [2.847, 7.294, 5.121], [13.592, 5.339, 10.011], [11.969, 3.86, 6.533], [13.368, 13.545, 11.967], [8.414, 8.602, 2.668], [4.285, 2.993, 2.661], [8.931, 1.634, 11.827], [10.889, 9.447, 7.866], [9.012, 1.353, 3.588], [10.826, 7.158, 2.894], [5.255, 8.049, 12.768], [10.392, 1.526, 6.692], [1.049, 9.413, 4.33], [5.584, 10.961, 1.325], [7.937, 4.304, 7.795], [12.435, 10.847, 4.417], [1.953, 3.79, 5.598], [0.027, 0.973, 8.04], [7.604, 11.689, 12.769], [0.292, 2.886, 11.198], [4.848, 8.867, 7.293], [13.839, 2.004, 4.365], [0.272, 3.191, 1.765], [4.253, 11.12, 5.404], [2.832, 9.229, 9.607], [2.644, 6.321, 1.208], [5.342, 0.249, 14.147], [3.164, 2.135, 14.061], [2.944, 14.181, 10.747], [1.46, 8.727, 12.243], [4.855, 0.179, 3.531], [8.974, 1.473, 0.314], [9.877, 4.025, 3.014], [6.095, 0.946, 11.489], [14.211, 11.417, 1.007], [0.046, 7.4, 1.606], [9.762, 8.293, 11.005], [13.688, 5.612, 3.569], [11.566, 5.127, 13.597], [10.254, 13.194, 0.365], [8.48, 10.608, 6.406], [1.323, 4.681, 13.539], [2.742, 5.979, 9.421], [5.295, 10.97, 11.133], [6.216, 1.669, 8.289], [6.096, 3.96, 4.639], [10.969, 4.632, 9.207], [7.135, 12.845, 2.668], [13.534, 12.897, 6.285], [9.665, 8.03, 13.798], [6.897, 9.396, 9.167], [9.504, 11.35, 10.759], [4.821, 8.355, 3.443], [2.626, 1.206, 6.606], [7.834, 4.915, 1.028], [13.415, 8.481, 8.965], [7.711, 13.665, 7.715], [2.404, 10.831, 2.093], [13.852, 7.276, 6.008], [8.608, 6.947, 7.007], [4.386, 4.93, 6.663], [5.304, 5.456, 13.845], [3.145, 12.361, 12.819], [12.089, 2.536, 12.711], [1.012, 10.85, 8.093], [11.826, 0.287, 2.481], [11.593, 0.851, 9.149], [10.03, 12.213, 4.682], [11.57, 12.37, 8.335], [9.204, 5.337, 11.712]]}}, "structure_relaxed_by_dft": {"cubic_cell_side_angstrom": 14.413, "positions_angstrom": {"Ag": [[10.624, 14.011, 11.777], [5.379, 7.297, 10.027], [4.774, 3.429, 11.877], [1.051, 0.623, 13.139], [10.536, 6.034, 5.413], [7.158, 9.244, 0.178], [0.39, 5.003, 7.778], [6.564, 12.139, 5.199], [0.339, 11.1, 12.395], [6.645, 12.185, 9.342], [6.946, 9.203, 4.705], [12.016, 3.351, 1.98], [14.144, 12.755, 9.65], [6.392, 2.486, 1.221], [13.678, 6.726, 13.362], [11.775, 8.699, 5.182], [3.01, 8.871, 14.221], [6.192, 0.525, 5.289], [7.266, 5.786, 4.059], [9.546, 11.529, 1.944]], "Te": [[0.213, 0.108, 1.473], [3.761, 12.733, 8.274], [1.843, 13.929, 4.863], [2.865, 3.353, 9.843], [11.551, 9.891, 0.385], [12.745, 9.127, 12.295], [6.855, 4.951, 10.19], [3.216, 6.98, 5.137], [13.516, 5.428, 10.261], [12.071, 4.119, 6.702], [13.367, 13.595, 12.062], [8.628, 9.004, 2.539], [4.087, 3.003, 2.766], [8.86, 1.749, 11.738], [11.258, 9.283, 7.902], [8.617, 1.228, 3.35], [11.043, 7.174, 2.936], [5.371, 8.067, 12.785], [10.457, 1.756, 6.459], [1.489, 9.468, 3.975], [5.336, 10.98, 1.282], [8.104, 4.401, 7.691], [12.879, 11.062, 4.199], [1.843, 3.584, 5.861], [14.142, 0.906, 8.211], [7.599, 11.865, 13.245], [14.388, 2.927, 11.371], [5.128, 9.164, 6.818], [13.964, 2.37, 4.547], [0.421, 3.003, 1.932], [3.842, 11.519, 5.485], [3.171, 9.487, 9.787], [2.986, 6.228, 0.993], [5.216, 0.316, 14.297], [3.129, 2.187, 14.012], [2.89, 14.301, 10.655], [1.426, 8.55, 11.918], [4.251, 0.186, 3.238], [8.888, 1.619, 0.243], [9.665, 3.94, 3.381], [6.1, 0.85, 11.392], [14.023, 11.553, 0.745], [0.413, 7.722, 1.74], [9.564, 8.525, 10.943], [13.637, 5.824, 3.389], [11.545, 5.033, 14.068], [10.535, 13.601, 0.366], [8.828, 10.741, 6.122], [1.37, 4.936, 13.408], [2.862, 6.179, 9.322], [5.365, 11.14, 11.618], [6.453, 1.686, 8.612], [5.89, 3.415, 4.934], [10.899, 4.932, 9.21], [7.079, 12.852, 2.573], [13.638, 13.127, 6.256], [9.431, 8.062, 13.727], [6.958, 9.371, 8.963], [9.396, 11.683, 10.909], [5.183, 7.545, 3.297], [2.763, 1.085, 7.104], [7.83, 4.854, 1.276], [13.836, 8.566, 8.73], [7.663, 13.851, 7.408], [2.425, 10.88, 1.688], [14.186, 7.277, 6.113], [8.228, 6.935, 6.503], [4.407, 4.974, 6.888], [5.449, 5.383, 13.786], [2.815, 12.452, 12.752], [12.093, 2.53, 13.06], [1.283, 11.038, 8.271], [11.927, 0.403, 2.492], [11.374, 0.865, 8.963], [10.413, 12.434, 4.521], [11.404, 12.112, 8.457], [9.124, 5.518, 11.844]]}}, "run_times": ["melt and quench on the learned potential PET-MAD-S 1.6 (with VASP's single points, to correct its pressure), 6 runs (97 to 104 atoms): 4,708 to 5,902 s each on 4 vCPUs (AMD EPYC).", "r²SCAN+rVV10 relaxation in VASP, 6 runs (97 to 104 atoms): 1,238 to 3,081 s each on 16 vCPUs (AMD EPYC).", "a step, with no result, 4 runs: 96 to 354 s each on 16 vCPUs (AMD EPYC).", "r²SCAN+rVV10 elastic constants in VASP, 5 runs (97 to 104 atoms): 1,398 to 2,462 s each on 16 vCPUs (AMD EPYC, Intel Xeon).", "HSE06 levels in VASP, 4 runs (97 to 104 atoms): 287 to 372 s each on 16 vCPUs (AMD EPYC).", "r²SCAN optical spectrum in VASP, 4 runs (97 to 104 atoms): 992 to 1,500 s each on 16 vCPUs (AMD EPYC).", "r²SCAN+rVV10 elastic constants in VASP, with no result: 298 s on 16 vCPUs (AMD EPYC)."]}